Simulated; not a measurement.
{"formula": "TlGeClF6", "space_group": "P1", "property": "effective masses", "method": {"name": "r²SCAN without spin–orbit coupling or phonons, as the bare bands' conductivity masses, averaged over each edge's carriers at 300 K", "program": "The DFT code and BoltzTraP2 26.3.1", "known_error": "We have no test on bands as narrow as its holes', whose masses depend strongly on the functional, and whose real carriers often hop as small polarons, while in our tests the electrons' masses of 12 semiconductors were 8% off HSE06's."}, "notes": ["A carrier's mass is the harmonic mean over directions.", "The distance to the next band is the least at one k-point, among the states within 0.1 eV of the edge.", "Values are capped at 50 mₑ. A heavier mass is only rough, and the interpolation's noise can make it far too light.", "Coordinates of k are in the reciprocal axes of the conventional cell.", "The remaining notes are on the crystal's structure and ground state.", "The gap of a halide in r²SCAN is typically 25 to 35% too narrow, by our tests."], "values": {"electron_mass_mₑ": 0.54, "electron_masses_by_direction_mₑ": {"at 2° from a": 0.31, "at 3° from the normal to the ab plane": 0.73, "at 11° from the normal to the ac plane": 0.97}, "electron_density_of_states_mass_mₑ": 0.58, "effective_density_of_conduction_states_at_300_K_per_cm3": 1.1e+19, "conduction_bottom_at": "Γ", "distance_to_the_next_conduction_band_eV": "over 5", "hole_mass_mₑ": 19, "hole_masses_by_direction_mₑ": {"at 16° from the normal to the bc plane": 9.8, "at 14° from [011]": 22, "at 9° from [01−1]": "over 50"}, "hole_density_of_states_mass_mₑ": 22, "effective_density_of_valence_states_at_300_K_per_cm3": 2.6e+21, "valence_top_at": "near k = (0.4, −0.43, 0.15)", "distance_to_the_next_valence_band_eV": 0.21}, "structure": {"cell": {"a": 4.621, "b": 5.337, "c": 5.489, "alpha": 96.98, "beta": 91.41, "gamma": 100.44}, "sites": [["Tl", "1a", 0, 0, 0], ["Ge", "1a", 0.9408, 0.4378, 0.6412], ["Cl", "1a", 0.4743, 0.9301, 0.1848], ["F", "1a", 0.072, 0.3007, 0.3584], ["F", "1a", 0.1564, 0.7558, 0.6438], ["F", "1a", 0.2339, 0.3364, 0.8161], ["F", "1a", 0.6446, 0.5166, 0.491], ["F", "1a", 0.737, 0.1202, 0.6999], ["F", "1a", 0.8311, 0.5661, 0.9473]], "relaxed_in": "r²SCAN", "starting_structure": "a calculated one from the Alexandria database"}, "ground_state": {"method": "r²SCAN", "program": "dft", "energy_above_hull_meV_per_atom": 33, "magnetic_order": "none"}, "notes_on_the_results": {"notes": ["Electrons, whose edge lies at Γ: 0.31 mₑ at 2° from a, 0.73 at 3° from the normal to the ab plane and 0.97 at 11° from the normal to the ac plane, with a harmonic mean of 0.54. Their density-of-states mass, with all bands and valleys, is 0.58 mₑ. At the edge's own wavevector, the next band lies 5.42 eV higher. Among the states within 0.1 eV of the edge, that vertical distance falls to about 5.27 eV.", "Holes, whose edge lies at a point near k = (0.4, −0.43, 0.15): 9.80 mₑ at 16° from the normal to the bc plane, 22.3 at 14° from [011] and 130 at 9° from [01−1], with a harmonic mean of 19.4. Their density-of-states mass, with all bands and valleys, is 22.1 mₑ. At the edge's own wavevector, the next band lies 0.47 eV lower. Among the states within 0.1 eV of the edge, that vertical distance falls to about 0.21 eV."]}, "run_times": {"this_property": ["r²SCAN single point with band energies, 5 runs (9 atoms, 80 k-points): from 5 s (bands at 212 k-points) to 18 s (bands at 311 k-points) on 16 vCPUs, summing to 52 s.", "r²SCAN single point with band energies (9 atoms, 80 k-points, bands at 1 k-point): 13 s on 4 vCPUs (Intel Xeon).", "BoltzTraP2, band interpolation and Boltzmann transport (9 atoms, 3 bands, 750 irreducible k-points): 18 s on 4 vCPUs (AMD EPYC).", "Together these used 16 vCPU-minutes."]}}